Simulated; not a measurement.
{"formula": "MgPtAl", "space_group": "Pnma", "property": "optical response and colour of a metal", "method": {"name": "r²SCAN", "program": "dft", "known_error": "In our tests on 21 metals, its reflectance near 633 nm missed the measured one by 4 percentage points in the median, but by 19 to 28 in copper, TiN and AuAl₂, and in an earlier test by 38 in VN."}, "notes": ["The spectrum is that of independent particles, without local fields or spin–orbit coupling. The free electrons' damping isn't calculated, but taken as 0.1 eV. The transitions between bands are smeared by 0.1 eV, and their lifetimes, which would smooth peaks and dips, are left out.", "A reflectance is a flat surface's at normal incidence, and the colour is that of its mirror reflection in daylight. They and ε are means over polarisations. The film is free-standing and has that mean ε, and the sunlight is AM1.5G. The sphere is far smaller than the wavelength, and a value for a range is a mean over photon energy.", "The lowest plasmon is taken as the first energy at which ε₁ rises through zero with an ε₂ under 2, or under 5 if that zero is sharp. The strongest peak of energy loss can lie far higher. Over 8 eV ε₁ often grazes zero, so the plasmon can be many eV wide, and another zero could have counted. Its energy hasn't been tested against measurement."], "values": {"unscreened_plasma_energy_of_free_electrons_eV": 5.98, "least_unscreened_plasma_energy_over_polarisations_eV": 5.43, "polarisation_of_plasmon_and_onset": "along b", "lowest_plasmon_eV": 17.31, "interband_onset_eV": null, "reflectance_percent": {"450 nm": 60, "550 nm": 70, "633 nm": 74, "650 nm": 74}, "permittivity_at_633_nm": {"ε1": -16, "ε2": 14}, "interband_ε2": {"0.5 eV": 75, "0.75 eV": 53, "1 eV": 41, "1.25 eV": 31, "1.5 eV": 22, "2 eV": 13, "3 eV": 6.5, "5 eV": 5.4}, "plasmonic_quality_−ε1/ε2_at_633_nm": 1.1, "colour_CIELAB": {"L*": 87, "a*": 1, "b*": 9, "C*": 9}, "sunlight_absorbed_by_an_opaque_piece_percent": 27, "daylight_through_a_10_nm_film_percent": 33, "width_of_hyperbolic_range_eV": 0.0, "absorption_of_a_small_sphere_in_water_um2_per_um3": {"400 to 700 nm": 24, "700 to 1350 nm": 3.2}, "mean_interband_ε2_from_800_to_2500_nm": 42}, "structure": {"cell": {"a": 6.458, "b": 4.006, "c": 7.789}, "sites": [["Mg", "4c", 0.0334, 0.25, 0.1663], ["Pt", "4c", 0.271, 0.25, 0.8646], ["Al", "4c", 0.1464, 0.25, 0.5536]], "relaxed_in": "r²SCAN", "starting_structure": "a calculated one from the Open Quantum Materials Database"}, "ground_state": {"method": "r²SCAN", "program": "dft", "energy_above_hull_meV_per_atom": 0, "magnetic_order": "none"}, "notes_on_the_results": {"notes": ["The free electrons' plasma energy is 5.98 eV (5.4 along a, 6.4 along b and 6.1 along c). The plasmon is given for light polarised along b, where the crystal conducts best. That polarisation's ε₁ first rises through zero at 7.50 eV, but with an ε₂ of 2.2 that is too damped to count as a plasmon. With such a loss a zero counts only if its width is under a fifth of its energy, and this one's width is 2.54 eV. The lowest zero that is sharp, or has little loss, is the plasmon at 17.31 eV.", "Up to 8 eV, the mean ε₂ of the transitions between bands has a local peak of 9.2 at 4.2 eV. For light polarised along b, the ε₂ of the transitions between bands is already over 1 at 0.3 eV, the lowest energy that is looked at, so no onset is given. A clear window, in which it stays under 1 just above the plasmon, is looked for only where the plasmon lies under 5 eV.", "At 633 nm, depending on the polarisation, it reflects 72% along a, 77% along b and 73% along c, a contrast of 5 points.", "Between 0.5 and 5 eV, a small sphere of it in water absorbs with its most prominent peak at 3.12 eV, where its cross-section for each volume is 52 μm² per μm³ and ε is −3.7 + 5.4i for the polarisation that absorbs most. By 5 eV that cross-section has risen further, to 97. The sphere's plasmon needs ε₁ near −3.5 and a small ε₂.", "From 3.35 eV to 4.06 eV, ε₁ is negative for one polarisation and positive for another, and that is the widest of several such stretches. But to count as hyperbolic it has to be larger in size than ε₂ in both, and no such range is 0.05 eV wide. Within that stretch it comes nearest at 3.64 eV, where ε is −4.0 + 8.6i along a, −1.1 + 6.7i along b and 3.2 + 7.9i along c."]}, "run_times": {"this_property": ["r²SCAN single point with independent-particle optics (12 atoms, 320 k-points, 160-point k-mesh for the optics, 144 bands, k·p interpolation between the k-points): 96 s on 4 vCPUs (AMD EPYC)."]}}